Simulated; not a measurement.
{"formula": "InTi5S8", "space_group": "C2/m", "property": "band gap", "method": {"name": "HSE06, without phonons or spin–orbit coupling", "program": "dft", "known_error": "In our tests on 44 magnetic insulators of 3d metals, HSE06 missed the measured gap, mostly an edge of absorption, by 0.7 eV on average, and was usually too wide."}, "notes": ["Whether the gap is direct is judged in the zone of the magnetic cell, which is twice as large as the crystal's primitive cell and folds its bands.", "HSE06 can hold up moments and open a false gap in a compound that is really a metal, as many with one d electron or a mixed valence are.", "HSE06 with spin–orbit coupling isn't set up here for magnets.", "Spin–orbit coupling, which is left out, may change this gap.", "The remaining notes are on the crystal's structure and ground state.", "Without a U, r²SCAN can turn an insulating sulfide or selenide with moments into a metal, as r²SCAN did GaV₄S₈ in our tests, though most such metals had no gap in HSE06 either.", "r²SCAN can give a metal moments that are too large, or that the real one lacks, and can choose the wrong order."], "caution": "Some of these results are doubtful; see the notes after them.", "values": {"band_gap_eV": 0.48, "gap_type": "indirect", "least_direct_gap_eV": 0.65, "band_gap_with_spin_orbit_eV": null, "sizes_of_the_largest_moments_within_atomic_spheres_μB": {"Ti": 0.68}}, "structure": {"cell": {"a": 17.775, "b": 3.433, "c": 8.907, "beta": 104.56}, "sites": [["In", "2a", 0, 0, 0], ["Ti", "2d", 0, 0.5, 0.5], ["Ti", "4i", 0.1627, 0, 0.4909], ["Ti", "4i", 0.2071, 0, 0.8507], ["S", "4i", 0.076, 0, 0.6636], ["S", "4i", 0.2585, 0, 0.3322], ["S", "4i", 0.3382, 0, 0.0037], ["S", "4i", 0.4125, 0, 0.6729]], "relaxed_in": "r²SCAN", "starting_structure": "a calculated one from the Materials Project"}, "ground_state": {"method": "r²SCAN", "program": "dft", "energy_above_hull_meV_per_atom": 21, "band_gap_eV": 0.0, "magnetic_order": "antiferromagnetic"}, "notes_on_the_results": {"notes": ["HSE06's state is the lower of two that were found with the d or f orbitals filled differently, by 4 meV per atom.", "HSE06's run for the gap ends with other moments than the ground state's: the moment on one Ti goes from 0.05 to 0.67 μB."]}, "run_times": {"this_property": ["HSE06 single point with band energies, 3 runs (28 atoms, 45 k-points, spin-polarised): from 3.2 min (bands at 8 k-points) to 4.0 min (bands at 12 k-points) on 32 vCPUs (AMD EPYC), summing to 11 min.", "PBEsol+U single point, 2 runs (28 atoms, 12 k-points, spin-polarised): 18 to 21 s each on 4 vCPUs (AMD EPYC).", "PBEsol+U search for the lowest filling of the orbitals (28 atoms, 12 k-points, spin-polarised, light settings): 14 min on 4 vCPUs (AMD EPYC).", "Together these used 6.8 vCPU-hours."]}}